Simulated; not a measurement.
{"formula": "C20H28Cl2CoN8O12", "space_group": "P-1", "property": "electric field gradients and quadrupole couplings", "method": {"name": "r²SCAN+rVV10", "program": "dft", "known_error": "In our tests on 74 crystals, none a known magnet or with a U, 83 quadrupole couplings lay typically 10% from the measured ones, but small ones can be far off, and in four salts with nearly degenerate d orbitals Fe's Mössbauer splittings were mostly 1.6 to 3 times too large."}, "notes": ["The gradients are for atoms at rest. Vzz is the tensor's principal value of largest size. A coupling is the size of eQVzz/h, for the isotope's tabulated quadrupole moment Q (Stone, IAEA, INDC(NDS)-0833, 2021). A site's number counts its element's sites in the structure's order.", "The gradients are those of the magnetic state, whose order, uneven filling of the orbitals or slight distortion can give a site a gradient or an asymmetry that the structure's symmetry forbids. Where it makes a site's atoms differ, the largest is given. An NQR line leaves out the hyperfine field of that order, which would split it.", "Our tests had no ²H, and no ¹⁴N in a molecule. Where water or a CH₃, NH₃ or NH₄ group turns, a measured coupling is an average, and can be far smaller.", "The remaining notes are on the crystal's structure and ground state.", "Without a U, the gap in r²SCAN+rVV10 of a compound with moments on an open d shell can be several times too narrow.", "r²SCAN+rVV10 can choose the wrong magnetic order, or give one to a crystal that really has none."], "caution": "Some of these results are doubtful; see the notes after them.", "values": {"sites": {"Co": {"Vzz_1e21_V_per_m2": -13.4, "asymmetry": 0.74, "isotope": "59Co", "quadrupole_coupling_size_MHz": 136, "highest_NQR_line_MHz": 27.4}, "C1": {"Vzz_1e21_V_per_m2": -2.59, "asymmetry": 0.04}, "C2": {"Vzz_1e21_V_per_m2": -1.59, "asymmetry": 0.19}, "C3": {"Vzz_1e21_V_per_m2": 4.61, "asymmetry": 0.06}, "C4": {"Vzz_1e21_V_per_m2": 2.25, "asymmetry": 0.91}, "C5": {"Vzz_1e21_V_per_m2": 3.77, "asymmetry": 0.42}, "C6": {"Vzz_1e21_V_per_m2": 3.93, "asymmetry": 0.25}, "C7": {"Vzz_1e21_V_per_m2": 2.85, "asymmetry": 0.19}, "C8": {"Vzz_1e21_V_per_m2": 3.33, "asymmetry": 0.84}, "C9": {"Vzz_1e21_V_per_m2": 4.07, "asymmetry": 0.06}, "C10": {"Vzz_1e21_V_per_m2": 2.99, "asymmetry": 0.03}, "O1": {"Vzz_1e21_V_per_m2": 19.6, "asymmetry": 0.0, "isotope": "17O", "quadrupole_coupling_size_MHz": 12.1, "highest_NQR_line_MHz": 3.63}, "O2": {"Vzz_1e21_V_per_m2": -16.5, "asymmetry": 0.77, "isotope": "17O", "quadrupole_coupling_size_MHz": 10.2, "highest_NQR_line_MHz": 2.81}, "O3": {"Vzz_1e21_V_per_m2": 19.6, "asymmetry": 0.03, "isotope": "17O", "quadrupole_coupling_size_MHz": 12.1, "highest_NQR_line_MHz": 3.64}, "O4": {"Vzz_1e21_V_per_m2": -16.8, "asymmetry": 0.87, "isotope": "17O", "quadrupole_coupling_size_MHz": 10.4, "highest_NQR_line_MHz": 2.81}, "O5": {"Vzz_1e21_V_per_m2": 19.3, "asymmetry": 0.02, "isotope": "17O", "quadrupole_coupling_size_MHz": 12.0, "highest_NQR_line_MHz": 3.59}, "O6": {"Vzz_1e21_V_per_m2": 19.9, "asymmetry": 0.07, "isotope": "17O", "quadrupole_coupling_size_MHz": 12.3, "highest_NQR_line_MHz": 3.7}, "N1": {"Vzz_1e21_V_per_m2": -7.02, "asymmetry": 0.54, "isotope": "14N", "quadrupole_coupling_size_MHz": 3.47, "highest_NQR_line_MHz": 3.08}, "N2": {"Vzz_1e21_V_per_m2": -4.71, "asymmetry": 0.75, "isotope": "14N", "quadrupole_coupling_size_MHz": 2.33, "highest_NQR_line_MHz": 2.18}, "N3": {"Vzz_1e21_V_per_m2": -6.85, "asymmetry": 0.06, "isotope": "14N", "quadrupole_coupling_size_MHz": 3.38, "highest_NQR_line_MHz": 2.59}, "N4": {"Vzz_1e21_V_per_m2": -8.24, "asymmetry": 0.9, "isotope": "14N", "quadrupole_coupling_size_MHz": 4.07, "highest_NQR_line_MHz": 3.97}, "H1": {"Vzz_1e21_V_per_m2": 2.87, "asymmetry": 0.07, "isotope": "2H", "quadrupole_coupling_size_MHz": 0.198, "highest_NQR_line_MHz": 0.152}, "H2": {"Vzz_1e21_V_per_m2": 2.68, "asymmetry": 0.08, "isotope": "2H", "quadrupole_coupling_size_MHz": 0.185, "highest_NQR_line_MHz": 0.143}, "H3": {"Vzz_1e21_V_per_m2": 2.66, "asymmetry": 0.08, "isotope": "2H", "quadrupole_coupling_size_MHz": 0.184, "highest_NQR_line_MHz": 0.142}, "H4": {"Vzz_1e21_V_per_m2": 2.78, "asymmetry": 0.1, "isotope": "2H", "quadrupole_coupling_size_MHz": 0.192, "highest_NQR_line_MHz": 0.149}, "H5": {"Vzz_1e21_V_per_m2": 3.01, "asymmetry": 0.16, "isotope": "2H", "quadrupole_coupling_size_MHz": 0.208, "highest_NQR_line_MHz": 0.164}, "H6": {"Vzz_1e21_V_per_m2": 2.6, "asymmetry": 0.07, "isotope": "2H", "quadrupole_coupling_size_MHz": 0.18, "highest_NQR_line_MHz": 0.138}, "H7": {"Vzz_1e21_V_per_m2": 2.74, "asymmetry": 0.1, "isotope": "2H", "quadrupole_coupling_size_MHz": 0.189, "highest_NQR_line_MHz": 0.146}, "H8": {"Vzz_1e21_V_per_m2": 2.75, "asymmetry": 0.08, "isotope": "2H", "quadrupole_coupling_size_MHz": 0.19, "highest_NQR_line_MHz": 0.146}, "H9": {"Vzz_1e21_V_per_m2": 2.82, "asymmetry": 0.06, "isotope": "2H", "quadrupole_coupling_size_MHz": 0.195, "highest_NQR_line_MHz": 0.149}, "H10": {"Vzz_1e21_V_per_m2": 2.69, "asymmetry": 0.07, "isotope": "2H", "quadrupole_coupling_size_MHz": 0.186, "highest_NQR_line_MHz": 0.143}, "H11": {"Vzz_1e21_V_per_m2": 2.65, "asymmetry": 0.08, "isotope": "2H", "quadrupole_coupling_size_MHz": 0.183, "highest_NQR_line_MHz": 0.141}, "H12": {"Vzz_1e21_V_per_m2": 3.32, "asymmetry": 0.17, "isotope": "2H", "quadrupole_coupling_size_MHz": 0.23, "highest_NQR_line_MHz": 0.182}, "H13": {"Vzz_1e21_V_per_m2": 2.95, "asymmetry": 0.06, "isotope": "2H", "quadrupole_coupling_size_MHz": 0.204, "highest_NQR_line_MHz": 0.156}, "H14": {"Vzz_1e21_V_per_m2": 2.8, "asymmetry": 0.04, "isotope": "2H", "quadrupole_coupling_size_MHz": 0.194, "highest_NQR_line_MHz": 0.147}, "Cl": {"Vzz_1e21_V_per_m2": 0.65, "asymmetry": 0.84, "Vzz_axis": "at 74° to its shortest bond (to O)", "isotope": "35Cl", "quadrupole_coupling_size_MHz": 1.29, "highest_NQR_line_MHz": 0.716}}}, "structure": {"cell": {"a": 8.115, "b": 8.374, "c": 10.515, "alpha": 79.39, "beta": 90.85, "gamma": 76.49}, "sites": [["Co", "1a", 0, 0, 0], ["C", "2i", -0.0009, 0.7254, 0.3727], ["C", "2i", 0.0531, 0.207, 0.755], ["C", "2i", 0.1523, 0.6339, 0.9588], ["C", "2i", 0.1971, 0.2073, 0.8383], ["C", "2i", 0.1956, 0.8872, 0.5792], ["C", "2i", 0.2498, 0.7402, 0.5096], ["C", "2i", 0.3322, 0.2754, 0.7965], ["C", "2i", 0.3075, 0.1387, 0.0509], ["C", "2i", 0.4574, 0.2755, 0.8879], ["C", "2i", 0.4425, 0.2099, 1.0173], ["O", "2i", 0.1028, 0.3233, 0.3247], ["O", "2i", 0.1492, 0.8081, 0.9255], ["O", "2i", 0.3004, 0.3758, 0.4702], ["O", "2i", 0.2881, 0.8528, 0.7004], ["O", "2i", 0.3285, 0.4419, 0.2441], ["O", "2i", 0.385, 0.1581, 0.3522], ["N", "2i", 0.0663, 0.872, 0.1931], ["N", "2i", 0.1464, 0.7689, 0.3896], ["N", "2i", 0.1881, 0.1354, 0.9632], ["N", "2i", 0.1871, 0.8583, 0.2807], ["H", "2i", 0.0556, 0.3451, 0.5505], ["H", "2i", 0.0647, 0.6017, 0.8934], ["H", "2i", 0.0619, 0.9031, 0.5998], ["H", "2i", 0.116, 0.6082, 0.0582], ["H", "2i", 0.1953, 0.8308, 0.8394], ["H", "2i", 0.2147, 1.0017, 0.5183], ["H", "2i", 0.2808, 0.5594, 0.9535], ["H", "2i", 0.2325, 0.6257, 0.57], ["H", "2i", 0.3385, 0.3258, 0.6947], ["H", "2i", 0.2943, 0.0811, 0.1501], ["H", "2i", 0.3822, 0.7227, 0.4853], ["H", "2i", 0.4078, 0.8496, 0.6855], ["H", "2i", 0.4647, 0.7885, 0.9086], ["H", "2i", 0.4359, 0.6723, 0.142], ["Cl", "2i", 0.2783, 0.3267, 0.3468]], "relaxed_in": "r²SCAN+rVV10", "starting_structure": "a measured one from the Crystallography Open Database"}, "ground_state": {"method": "r²SCAN+rVV10", "program": "dft", "energy_above_hull_meV_per_atom": 480, "magnetic_order": "ferromagnetic", "kind_of_order_is_decided_in_this_method": false}, "notes_on_the_results": {"notes": ["By Löwdin's projections, Cl's p orbital along the axis of Vzz holds 1.01 electrons, and the two across it 1.00 each on average. These counts move charge from anions to cations, so they compare only between sites with like neighbours, and to about 0.03 electron. In our tests an imbalance of under 0.2 electron followed the gradient poorly.", "Where the asymmetry is near 1, Vzz's sign and axis say little.", "The remaining notes are on the crystal's structure and ground state.", "Its volume ends 8% smaller than in the measured structure from which it began. The calculation leaves out thermal and zero-point expansion.", "The magnetic order is undecided, since the lowest states are too close to rank with confidence. The spins lie 8.1 Å or more apart and hardly couple, so they would be paramagnetic at all but the lowest temperatures.", "With one of its ions in another spin state, the crystal lies about as low, and the real one may be in that state."]}, "run_times": {"this_property": ["r²SCAN+rVV10 single point with electric field gradients (71 atoms, 64 k-points, spin-polarised): 5.7 min on 16 vCPUs (Intel Xeon).", "r²SCAN+rVV10 single point (71 atoms, 64 k-points, spin-polarised): 4.8 min on 16 vCPUs (Intel Xeon).", "Together these used 2.8 vCPU-hours."]}}